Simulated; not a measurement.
{"formula": "RbHgPuSe3", "space_group": "Cmcm", "property": "refractive index and optical absorption", "method": {"name": "r²SCAN+rVV10 by independent particles, moved to HSE06's gap, without excitons, local fields, phonons or spin–orbit coupling", "program": "dft", "known_error": "We have no test on magnets, and in our tests on 54 other crystals with direct gaps over 1.2 eV, it missed the refractive index measured below the gap by 3% on average."}, "notes": ["Spin–orbit coupling, which is left out, splits a partly filled f shell, and may change the gap and this spectrum markedly.", "The onsets share the error of HSE06's gap. We have no test on such magnets, and in our tests on four magnetic dioxides of actinides HSE06 missed the measured gap by 0.3 eV on average.", "The remaining notes are on the crystal's structure and ground state.", "A partly filled 5f shell has several states in r²SCAN, and a calculation can end in one that is up to 0.1 eV per atom above the lowest, with another gap and another ranking of the magnetic orders.", "r²SCAN puts the filled 5f levels of plutonium too high and the empty ones too low, so the real gap may be much wider than r²SCAN's.", "r²SCAN+rVV10 can choose the wrong magnetic order, or give one to a crystal that really has none."], "caution": "Some of these results are doubtful; see the notes after them.", "structure": {"cell": {"a": 4.302, "b": 15.035, "c": 11.153}, "sites": [["Rb", "4c", 0, 0.2543, 0.25], ["Hg", "4c", 0, 0.5461, 0.25], ["Pu", "4a", 0, 0, 0], ["Se", "4c", 0, 0.9319, 0.25], ["Se", "8f", 0, 0.37, 0.5465]], "relaxed_in": "r²SCAN+rVV10", "starting_structure": "a calculated one from the Alexandria database"}, "values": {"refractive_index_at_long_wavelengths": 2.46, "electronic_permittivity": 6.04, "refractive_index_at_589_nm": 2.85, "refractive_index_at_589_nm_by_polarisation": {"along a": 3.04, "along b": 2.51, "along c": 2.96}, "birefringence_at_long_wavelengths": 0.23, "birefringence_at_589_nm": 0.538, "abbe_number": null, "onset_of_direct_absorption_at_1_per_μm_eV": 1.87, "onset_above_band_gap_eV": 0.18, "onset_of_direct_absorption_at_10_per_μm_eV": 2.21, "direct_absorption_at_589_nm_per_μm": 2.9, "efficiency_of_an_ideal_solar_cell_0.5_μm_thick_by_direct_absorption_percent": 23.9}, "ground_state": {"method": "r²SCAN+rVV10", "program": "dft", "energy_above_hull_meV_per_atom": 0, "magnetic_order": "ferromagnetic", "kind_of_order_is_decided_in_this_method": false}, "notes_on_the_results": {"notes": ["Every transition is moved up by 0.97 eV, which makes the least direct gap 1.70 eV, as in HSE06. That is also its band gap.", "The transition across r²SCAN+rVV10's least direct gap, at Γ, is weak: its Kane energy 2|p|²/m is 0.43 eV, as a mean over polarisations (0.00 along a, 0.00 along b and 1.3 along c). The first transition at that point whose mean Kane energy is 1 eV or more lies 1.17 eV higher.", "Some polarisation reaches 1 per μm at 1.73 eV, and at 2.08 eV all of them do, a spread of 0.35 eV. By axis, it is first reached at 1.95 eV along a, 2.08 eV along b and 1.73 eV along c.", "Up to 9 eV, the mean ε₂, smoothed by 0.1 eV, has 5 peaks, of which the lowest in energy and the most prominent are 2.2 at 2.3 eV, 6.7 at 4.6 eV, 8.2 at 5.9 eV and 5.9 at 8.3 eV.", "Light of 589 nm lies above the direct gap, so the index there is the real part of a complex one, which we haven't tested and which can change fast with the wavelength. The mean index doesn't rise from 656 nm to 486, where it is 2.71 and 2.67, so it has no Abbe number.", "Sunlight (AM1.5G) offers 22.6 mA/cm² above the band gap of 1.70 eV, of which a film 500 nm thick on a mirror, with no reflection at its front, absorbs 18.6. With only the radiative loss of a perfect absorber with that gap, a film's efficiency would be 23.9%. That is as uncertain as the absorption near the edge.", "The shift exceeds the gap that it corrects, so the strength of the absorption near the edge is uncertain. Where that absorption is strong, the index is uncertain too, even at long wavelengths. In a magnet one shift for all transitions is crude, and those within an ion's own shell, which colour many such crystals, are missing. With Pu, spin–orbit coupling could lower the edge by anything from almost nothing to about 1.2 eV, and no value from this spectrum is corrected for that. If p, d or f levels of Hg and Pu form a band edge, spin–orbit coupling mixes them, which can brighten a weak or forbidden transition, though not one that parity forbids, and can shrink the spread between polarisations. r²SCAN+rVV10 misplaces the f levels of Pu, so the transitions from or to them are unreliable.", "The remaining notes are on the crystal's structure and ground state.", "The ground state's moments on plutonium are the spins alone, without the orbital moments that spin–orbit coupling brings. The real moments on plutonium, and their order, may be quite different, or they may vanish.", "The magnetic order is undecided, since the lowest states are too close to rank with confidence.", "The gap depends on the order: in r²SCAN+rVV10 and on the same k-points, another state, with opposed spins and no net moment, has a gap that is 0.05 eV wider."]}, "run_times": {"this_property": ["HSE06 single point with band energies, 2 runs (12 atoms, 24 k-points, bands at 7 k-points, spin-polarised): 7.5 to 10 min each on 16 vCPUs (Intel Xeon).", "PBEsol+U single point, 2 runs (12 atoms, 10 k-points, spin-polarised): 36 to 44 s each on 4 vCPUs (Intel Xeon).", "PBEsol+U search for the lowest filling of the orbitals (12 atoms, 10 k-points, spin-polarised, light settings): 2.4 min on 4 vCPUs (Intel Xeon).", "r²SCAN+rVV10 single point with independent-particle optics, 2 runs (12 atoms, 120 k-points, spin-polarised): 1.8 min (1 k-point for the optics, 44 empty bands) and 11 min (88 empty bands, k·p interpolation between the k-points) on 16 vCPUs (Intel Xeon).", "Together these used 8.4 vCPU-hours."]}}